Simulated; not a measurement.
{"formula": "BaLa2(Te3O8)(TeO3)2", "space_group": "C2/c", "property": "lattice thermal conductivity", "of": {"temperature_K": 600}, "method": {"name": "the phonons' Boltzmann equation with three-phonon, four-phonon and isotope scattering, and wave-like tunnelling between branches, on forces from r²SCAN", "program": "The DFT code, phono3py 4.13 and FourPhonon 1.3, with our own scripts for the force constants", "known_error": "In our tests near 300 K, some in PBEsol, crystals that were too anharmonic for this method or had imaginary modes came out at 0.3 to 4 times the measured value."}, "notes": ["The crystal is taken as perfectly ordered, and any mixing of its elements on one kind of site, as in a solid solution, would usually lower the conductivity, and greatly if their masses differ widely.", "An element's sites are numbered in the order in which the structure lists them.", "Wavevectors q are in the reciprocal axes of the conventional cell.", "The values leave out spin–orbit coupling.", "The remaining notes are on the crystal's structure and ground state.", "The gap in r²SCAN is typically 20 to 30% too narrow, by our tests."], "caution": "Some of these results are doubtful; see the notes after them.", "structure": {"cell": {"a": 19.132, "b": 6.056, "c": 13.326, "beta": 107.97}, "sites": [["Ba", "4c", 0.25, 0.25, 0], ["La", "8f", 0.1746, 0.2251, 0.6692], ["Te", "4e", 0, 0.7063, 0.25], ["Te", "8f", 0.0541, 0.2521, 0.03], ["Te", "8f", 0.1423, 0.2455, 0.3397], ["O", "8f", 0.0599, 0.0987, 0.7071], ["O", "8f", 0.0647, 0.4639, 0.587], ["O", "8f", 0.0819, 0.2891, 0.9052], ["O", "8f", 0.1489, 0.1621, 0.1087], ["O", "8f", 0.1683, 0.2405, 0.4857], ["O", "8f", 0.2015, 0.4836, 0.3202], ["O", "8f", 0.2118, 0.0307, 0.3291]], "relaxed_in": "r²SCAN", "starting_structure": "a calculated one from the Materials Project"}, "values": {"conductivity_W_per_m_K": null}, "ground_state": {"method": "r²SCAN", "program": "dft", "energy_above_hull_meV_per_atom": 0, "magnetic_order": "none"}, "notes_on_the_results": {"notes": ["The conductivity isn't settled, since at 600 K the calculated widths of its phonons are on average 10.9% of their frequencies, and we trust this perturbation theory only up to 8%. Without four-phonon scattering, whose calculated rates are unsure once they are so high, the mean width would be 6.5%. The fitted force constants give no imaginary phonon.", "The solution itself came to 0.76 W/(m K), as a mean over directions. That and the figures below may be far off, and count as no values. In our tests, crystals that were too anharmonic mostly came out at 0.4 to 0.9 times their measured conductivities, but CuI at 4 times. The force constants were fitted to the forces in 70 randomly displaced supercells, with Born charges found by perturbation theory with r²SCAN.", "By direction, the solution came to 0.68 W/(m K) along a, 0.68 along b and 0.93 along c.", "The heat capacity is 2.32 MJ/(m³ K). In displacements as large as classical thermal motion's, the cubic forces are 23% of the harmonic ones. The strongest bonds set that figure, which says little of a loosely held atom. Over all the modes, most of which carry little heat, the phonons' widths are on average 10.9% of their frequencies, and would be 6.5% without four-phonon scattering. Four-phonon collisions make 34% of the scattering of those that carry the heat.", "Half of the heat is carried by phonons below 37 cm⁻¹, and nine tenths below 372, in a spectrum that reaches 813 and whose widest gap runs from 456 to 600. Half is carried by free paths of over 2.6 nm, in modes that hold 0.63% of the heat capacity. Half is carried by phonons that are faster than 1.8 km/s, and half by those that live longer than 1.7 ps. These medians follow whichever modes still carry the heat, so more scattering can raise them.", "By frequency, in steps of 100 cm⁻¹ from zero, the shares of the heat are 75, 9, 4, 3, 2, 0 and 3%, with 3% above 700. By branch, counted from the lowest at each wavevector, the first 6 carry 25, 19, 10, 2, 2 and 2%, and the other 126 together 41%.", "These are the 8 modes with the largest shares of the heat on this mesh of 90 wavevectors, each with its number of equivalent wavevectors, its frequency, speed and lifetime, and their joint share: branch 3 at q = (1/3, 0, 0), ×2, 21 cm⁻¹, 3.5 km/s, 6.2 ps, 5.1%; branch 1 at q = (1/3, 0, 0), ×2, 13 cm⁻¹, 2.7 km/s, 10 ps, 5.0%; branch 2 at q = (1/3, 0, 0), ×2, 13 cm⁻¹, 2.3 km/s, 12 ps, 4.2%; branch 2 at q = (1/3, 0, −1/3), ×2, 24 cm⁻¹, 2.6 km/s, 5.7 ps, 4.2%; branch 2 at q = (1/3, 1/5, 0), ×4, 28 cm⁻¹, 2.1 km/s, 3.9 ps, 4.0%; branch 1 at q = (0, 0, 1/3), ×2, 18 cm⁻¹, 2.0 km/s, 7.0 ps, 3.2%; branch 1 at q = (0, 1/5, 1/3), ×4, 26 cm⁻¹, 2.1 km/s, 3.3 ps, 3.1%; branch 1 at q = (1/3, 1/5, 0), ×4, 23 cm⁻¹, 2.1 km/s, 2.4 ps, 2.5%. The modes nearest Γ also stand for the longer waves that the mesh misses, so their shares, and those of the lowest frequencies, depend on the mesh. The four-phonon rates are sampled at random, so the lifetime and share of a mode that is scattered mostly that way can be far off.", "It would be 21% higher without four-phonon scattering, the same with one isotope of each element, and the same by relaxation times, which treat every collision as resisting the flow. Tunnelling between modes gives 73% of it, or 0.56 W/(m K), which is left out of the shares of the heat above. Our own correction for the longest sound waves, which phono3py's mesh samples poorly, gives 3% of the conductivity. In grains of 100 nm, whose walls scatter every phonon, it is 0.75 W/(m K), or 99% as much. That includes 0.56 W/(m K) of tunnelling, which was calculated again with the walls' scattering added to the modes' widths. Of the heat in those grains, tunnelling aside, half is carried below 40 cm⁻¹ and nine tenths below 385, and the lowest three branches carry 50%. With tunnelling, the conductivity within such a grain is 0.66 W/(m K) along a, 0.67 along b and 0.91 along c. Tunnelling isn't calculated again for the mean values without four-phonon scattering and with one isotope of each element, but is held at 0.56 W/(m K).", "By the fitted force constants, the lowest optical mode at Γ is 37 cm⁻¹, moving the atoms mostly along b, with 66% of its kinetic energy on Ba and 25% on O (14% on O5); and the lowest mode of the waves that double the cell, at q = (0, 0, 1/2), is 26 cm⁻¹, moving the atoms mostly along a, with 48% of its kinetic energy on Te (22% on Te2 and 18% on Te3), 20% on La, 17% on O and 14% on Ba. Under 40 cm⁻¹ the fit can be off by tens of cm⁻¹, and can hide a weak instability. A mode can be low because its atoms are heavy, so these shares needn't show which atom is held most loosely.", "At 600 K its phonons are strongly damped. Heat then also shifts their frequencies, which is left out, and can change the value by a third or more.", "A separate calculation of its harmonic spectrum, by frozen waves, found no imaginary mode at its own wavevectors."]}, "run_times": {"this_property": ["Drawing of randomly displaced supercells: 6 s on 4 vCPUs (Intel Xeon).", "r²SCAN single point, 17 runs: from 10 s (176 atoms, 1 k-point) to 46 s (220 atoms, 2 k-points) on 16 vCPUs, summing to 7.3 min.", "r²SCAN single point, 12 runs: from 3 s (220 atoms, 1 k-point) to 4 s (220 atoms, 2 k-points) on one H100 GPU, summing to 41 s.", "r²SCAN single point, 45 runs: from 34 s (132 atoms, 1 k-point) to 11 min (220 atoms, 2 k-points) on 4 vCPUs, summing to 1.8 h.", "r²SCAN DFPT permittivity and Born charges with their ground state (44 atoms, 16 k-points, further k-points of its own for the field's response): 45 s on 16 vCPUs (Intel Xeon 6975P-C).", "phono3py and FourPhonon, phonon Boltzmann transport with three-phonon scattering and randomly sampled four-phonon processes, after a fit of force constants to given forces (44 atoms, 90 three-phonon q-points): 23 min on 16 vCPUs (AMD EPYC).", "Together these used 16 vCPU-hours and 41 s of an H100."]}}